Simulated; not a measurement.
{"formula": "La2O2Se", "space_group": "P-3m1", "property": "point defect", "of": {"defect": "O on Se's site"}, "method": {"name": "DD-RSH-CAM supercell at one k-point, with the atoms held where r²SCAN left them after a search in PBEsol, and corrected for its size", "program": "VASP 6.6.1, with our DFT code for the band gap and the permittivities, and pydefect 0.10.1 for the correction", "known_error": "This sort of defect wasn't checked systematically, but donors' levels deeper than 0.1 eV were 0.4 eV from measured ones on average, and anion vacancies' 0.2 eV."}, "notes": ["Charges from +2 to −2 were calculated, in a supercell of 50 atoms whose images lie 10.1 Å apart. There, at one mean-value k-point, away from Γ, VASP relaxed 18 defect structures with PBEsol, and then, with r²SCAN, the best at each charge that the defect held. A relaxation stops, often at its first step in the second functional, once it is predicted to gain under 4 meV more in the first or 8 meV in the second, and that gain is counted. One that runs out of steps may have up to 50 meV left. The size correction (after Kumagai and Oba) uses a static permittivity of 15.7 to 16.2 by axis.", "An electron that might trap itself beside it wasn't sought. Only the nearest neighbours are listed, so longer bonds may be left out.", "In our tests on nine oxides of Zn, Cd or main-group metals, DD-RSH-CAM's gap was always wider than the measured one, by 0.7 eV on average. So this gap may be too wide, and levels may lie nearer one edge or both than is given.", "The remaining notes are on the crystal's structure and ground state.", "The gap in r²SCAN is typically 20 to 30% too narrow, by our tests."], "caution": "Some of these results are doubtful; see the notes after them.", "structure": {"cell": {"a": 4.093, "c": 7.172}, "sites": [["La", "2d", "1/3", "2/3", 0.2885], ["O", "2d", "1/3", "2/3", 0.6236], ["Se", "1a", 0, 0, 0]], "relaxed_in": "r²SCAN", "starting_structure": "a measured one from the Crystallography Open Database"}, "values": {"host_band_gap_eV": 3.93, "stable_charges": [0, -1], "transition_levels": [{"charges": "0/-1", "above_valence_band_eV": 3.63, "below_conduction_band_eV": 0.3}]}, "ground_state": {"method": "r²SCAN", "program": "our DFT code", "energy_above_hull_meV_per_atom": 0, "magnetic_order": "none"}, "notes_on_the_results": {"notes": ["VASP then ran DD-RSH-CAM on two of the defect's structures and on the perfect cell, with the atoms held. Those are the states that were stable in r²SCAN or might become so, and the hybrid hasn't tested any other charge. The valence-band top is the perfect cell's highest level, moved by r²SCAN's step from its k-point to the true top, and the gap of 3.9 eV is DD-RSH-CAM's by our DFT code. DD-RSH-CAM's share of exact exchange falls from 100% at short range to 19% at long range, which is the inverse of the crystal's electronic permittivity, and is half way between at 0.4 Å.", "As the Fermi level rises through the gap, the defect's charge goes from 0 to −1. (0/−1) lies 3.63 eV above the valence-band top and 0.30 eV below the conduction-band bottom. No positive state was found to be stable in the gap.", "Counting from the valence-band top, the study from r²SCAN's energies, in HSE06's gap of 3.4 eV, has (0/−1) at 3.16 eV. That puts (0/−1) 0.22 eV below HSE06's conduction-band bottom. Not all of that study's levels are settled.", "At a charge of 0, it has 3 La at 2.37 Å and 3 O at 2.95 to 2.97 Å, where Se had 6 La at 3.14 Å and 6 O at 3.59 Å (of which 3 La are now 4.03 Å away and 3 O are now 4.38 to 4.42 Å away), and lies 1.1 Å off the site. At a charge of −1, with one unpaired electron and 60% of the atoms' spin on five La, it has 3 La at 2.36 to 2.38 Å and 3 O at 2.92 to 2.97 Å, where Se had 6 La at 3.14 Å and 6 O at 3.59 Å (of which 3 La are now 4.05 to 4.11 Å away and 3 O are now 4.40 to 4.45 Å away), and lies 1.1 Å off the site.", "Much of the conduction-band bottom lies on La, whose 4f levels r²SCAN misplaces, so the defect's levels are less sure than usual."]}, "run_times": {"this_property": ["Our DFT code, r²SCAN DFPT permittivity and Born charges with their ground state (5 atoms, 196 k-points, further k-points of its own for the field's response): 9 s on 4 vCPUs (Intel Xeon 6975P-C).", "Our DFT code, RPA@r²SCAN dielectric matrix at one q-point with its ground state (5 atoms, 9 k-points, 934 empty bands, 150 eV screening cutoff): 7 s on 16 vCPUs (AMD EPYC).", "Our DFT code, DD-RSH-CAM single point (5 atoms, 144 k-points): 15 s on 16 vCPUs (AMD EPYC).", "Our DFT code, r²SCAN single point (5 atoms, 144 k-points): 4 s on 4 vCPUs (Intel Xeon 6975P-C).", "Our DFT code, HSE06 single point (5 atoms, 144 k-points): 18 s on 16 vCPUs (AMD EPYC).", "Our DFT code, r²SCAN single point with band energies (5 atoms, 196 k-points, bands at 4 k-points): 6 s on 4 vCPUs (Intel Xeon Platinum 8375C).", "Our DFT code, r²SCAN DFPT Γ-point phonons, permittivity and Born charges with their ground state (5 atoms, 196 k-points, further k-points of its own for the field's response): 12 s on 16 vCPUs (AMD EPYC).", "pydefect, finite-size charge corrections, 21 runs: 2 to 4 s each on 4 vCPUs, summing to 54 s.", "Its runs, timed or not, include those on the perfect crystal, and the semilocal search for the defect's structures."]}}